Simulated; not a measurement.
{"formula": "Sr4CaNb3O12", "space_group": "Im-3m", "property": "plasma frequency and Fermi velocity", "method": {"name": "r²SCAN", "program": "The DFT code and BoltzTraP2 26.3.1", "known_error": "In our tests on 28 metals, its plasma frequencies missed the measured ones by 13% in the median and were mostly too high, most of all in the magnets Fe and FeSn, at 1.7 and 2.6 times the measured."}, "notes": ["BoltzTraP2 interpolated the bands from 47 irreducible k-points. The sums over the Fermi surface are at 300 K, without spin–orbit coupling. The plasma frequency is Drude's, unscreened. All electrons are taken to have one mean free path λ, which isn't calculated. Correlations that make electrons heavier are left out."], "caution": "The crystal's structure or ground state is in some doubt; see the notes after the results.", "values": {"plasma_frequency_eV": 2.12, "rms_fermi_velocity_1e5_m_per_s": 2.88, "resistivity_times_mean_free_path_1e-16_ohm_m2": 32.7}, "structure": {"cell": {"a": 8.192}, "sites": [["Sr", "8c", 0.25, 0.25, 0.25], ["Ca", "2a", 0, 0, 0], ["Nb", "6b", 0, 0.5, 0.5], ["O", "12d", 0.25, 0, 0.5], ["O", "12e", 0.2663, 0, 0]], "relaxed_in": "r²SCAN", "starting_structure": "a calculated one from the Alexandria database"}, "ground_state": {"method": "r²SCAN", "program": "dft", "energy_above_hull_meV_per_atom": 75, "magnetic_order": "none", "kind_of_order_is_decided_in_this_method": false}, "notes_on_the_results": {"notes": ["On their own k-mesh, these sums have 0.28 states per eV and atom at the Fermi level.", "The remaining notes are on the crystal's structure and ground state.", "The magnetic order is undecided, since the lowest states are too close to rank with confidence.", "The ground state's Fermi level lies about 0.3 eV above a gap of about 3.2 eV, with 1 electron between them for every 20 atoms. A functional without exact exchange, or a high symmetry, can spread out a carrier that the real crystal traps."]}, "run_times": {"this_property": ["r²SCAN single point with band energies (20 atoms, 6×6×6 k-mesh, bands at 20 k-points): 25 s on 4 vCPUs (Intel Xeon).", "r²SCAN single point with band energies, 2 runs (20 atoms, 6×6×6 k-mesh): 7 s (bands at 47 k-points) and 26 s (bands at 320 k-points) on 16 vCPUs.", "BoltzTraP2, band interpolation and Boltzmann transport, 2 runs (20 atoms, 3 bands): 3 s (20 irreducible k-points) and 3 s (47 irreducible k-points) on 4 vCPUs (AMD EPYC).", "Together these used 11 vCPU-minutes."]}}